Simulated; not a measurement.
{"formula": "Ga3Te3I", "space_group": "Pnma", "property": "spin–orbit splittings at the band edges", "method": {"name": "r²SCAN with spin–orbit coupling", "program": "dft", "known_error": "In our tests on 11 semiconductors with no atom heavier than tellurium, r²SCAN's split-off energies were typically 5% under the measured ones (in Carrier and Wei, arXiv:cond-mat/0403409), while its gaps are usually too narrow, and its spin splittings have had only one test against measurement (Sakano et al., arXiv:1205.3005)."}, "notes": ["The bands, and so the gap, were made self-consistent with spin–orbit coupling, with no atom moved.", "The crystal has an inversion, which with time reversal keeps every level twofold, so no band's spins are split.", "Coordinates of k are in the reciprocal axes of the conventional cell.", "The remaining notes are on the crystal's structure and ground state.", "The gap in r²SCAN+rVV10 is typically 20 to 30% too narrow, by our tests."], "structure": {"cell": {"a": 11.205, "b": 4.1, "c": 19.59}, "sites": [["Ga", "4c", 0.0584, 0.25, 0.0996], ["Ga", "4c", 0.1605, 0.25, 0.6325], ["Ga", "4c", 0.1729, 0.25, 0.9939], ["Te", "4c", 0.0838, 0.25, 0.8686], ["Te", "4c", 0.1722, 0.25, 0.4983], ["Te", "4c", 0.2325, 0.25, 0.1926], ["I", "4c", 0.4433, 0.25, 0.8295]], "relaxed_in": "r²SCAN+rVV10", "starting_structure": "a measured one from the Crystallography Open Database"}, "values": {"r²SCAN_gap_without_the_coupling_eV": 1.59, "r²SCAN_gap_with_the_coupling_eV": 1.48, "valence_top_at": "near k = (0.33, 0, 0)", "conduction_bottom_at": "Γ", "valence_spin_splitting_meV": 0, "valence_spin_splitting_coefficient_α_eV_Å": 0, "conduction_spin_splitting_meV": 0, "conduction_spin_splitting_coefficient_α_eV_Å": 0}, "ground_state": {"method": "r²SCAN+rVV10", "program": "dft", "energy_above_hull_meV_per_atom": 0, "magnetic_order": "none"}, "notes_on_the_results": {"notes": ["Without the coupling, neither edge is a threefold level that lies clear of the other bands, so no split-off energy is given."]}, "run_times": {"this_property": ["r²SCAN single point (28 atoms, 10 k-points): 21 s on 4 vCPUs (AMD EPYC).", "r²SCAN single point (28 atoms, 40 k-points): 17 s on 16 vCPUs (AMD EPYC).", "r²SCAN single point with band energies, 3 runs (28 atoms, 10 k-points): from 9 s (bands at 12 k-points) to 22 s (bands at 33 k-points) on 16 vCPUs (AMD EPYC), summing to 42 s.", "r²SCAN+SOC single point with band energies (28 atoms, 10 k-points, with a search for the band edges over many further k-points): 49 s on 16 vCPUs (AMD EPYC).", "Together these used 30 vCPU-minutes."]}}